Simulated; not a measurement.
{"formula": "CaRuIrP2", "space_group": "I-4m2", "property": "plasma frequency and Fermi velocity", "method": {"name": "r²SCAN", "program": "The DFT code and BoltzTraP2 26.3.1", "known_error": "In our tests on 28 metals, its plasma frequencies missed the measured ones by 13% in the median and were mostly too high, most of all in the magnets Fe and FeSn, at 1.7 and 2.6 times the measured."}, "notes": ["BoltzTraP2 interpolated the bands from 264 irreducible k-points. The sums over the Fermi surface are at 300 K, without spin–orbit coupling. The plasma frequency is Drude's, unscreened. All electrons are taken to have one mean free path λ, which isn't calculated. Correlations that make electrons heavier are left out."], "structure": {"cell": {"a": 4.021, "c": 9.838}, "sites": [["Ca", "2a", 0, 0, 0], ["Ru", "2c", 0, 0.5, 0.25], ["Ir", "2d", 0, 0.5, 0.75], ["P", "4e", 0, 0, 0.3744]], "relaxed_in": "r²SCAN", "starting_structure": "a calculated one from the Alexandria database"}, "values": {"plasma_frequency_eV": 3.92, "rms_fermi_velocity_1e5_m_per_s": 5.8, "resistivity_times_mean_free_path_1e-16_ohm_m2": 19.2, "lowest_plasma_frequency_eV": 3.62, "highest_plasma_frequency_eV": 4.47, "resistivity_times_mean_free_path_along_best_axis_1e-16_ohm_m2": 15.7, "resistivity_times_mean_free_path_along_worst_axis_1e-16_ohm_m2": 21.7}, "ground_state": {"method": "r²SCAN", "program": "dft", "energy_above_hull_meV_per_atom": 53, "magnetic_order": "none"}, "notes_on_the_results": {"notes": ["The plasma frequency is 3.62 eV in the ab plane and 4.47 along c, with a root mean square of 3.92. On their own k-mesh, these sums have 0.28 states per eV and atom at the Fermi level.", "The resistivity times λ is 21.7 × 10⁻¹⁶ Ω m² in the ab plane and 15.7 along c, with a harmonic mean of 19.2."]}, "run_times": {"this_property": ["r²SCAN single point with band energies, 3 runs (5 atoms, 576 k-points): from 18 s (bands at 89 k-points) to 33 s (bands at 320 k-points) on 4 vCPUs (Intel Xeon), summing to 81 s.", "BoltzTraP2, band interpolation and Boltzmann transport, 2 runs (5 atoms, 3 bands): 6 s (89 irreducible k-points) and 6 s (264 irreducible k-points) on 4 vCPUs (AMD EPYC).", "Together these used 6.2 vCPU-minutes."]}}